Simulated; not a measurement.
{"formula": "Ba3CdGe2O8", "space_group": "P-3m1", "property": "relaxed structure and formation energy", "method": {"name": "r²SCAN", "program": "dft", "known_error": "On oxides and halides in our tests, it missed measured formation enthalpies by 0.07 eV per atom and volumes by 1% on average. Its competing phases and elements may have used any of our builds. Put on one zero, their energies agreed within 0.13 meV per atom in nine of ten, but about one magnetic run in fifty ended in another state."}, "notes": ["A learned potential took the relaxation's first steps, and DFT finished it. No distortion of lower symmetry was looked for, except any that an order of spins or orbitals brings, so the crystal may be unstable against one.", "The hull is built from a list of measured and predicted phases of these elements, in the same method. Most of those were relaxed by a learned potential and then loosely by DFT, which in a few left the potential's cell as it was.", "A label such as Ba1 counts that element's sites, in the structure's order.", "The formation energy is relative to bcc Ba, hcp Cd, diamond Ge and O₂ molecules.", "Our list of phases has no other structure of this formula, so none was compared.", "The relaxed crystal is itself among the listed phases, one from the Materials Project.", "The gap in r²SCAN is typically 20 to 30% too narrow, by our tests."], "values": {"formation_energy_eV_per_atom": -2.426, "energy_above_hull_meV_per_atom": 10, "cohesive_energy_eV_per_atom": 5.12, "band_gap_eV": 3.86, "gap_is_direct": false, "least_direct_gap_eV": 4.03, "density_g_per_cm3": 5.95, "volume_Å3_per_atom": 15.89, "magnetic_order": "none", "dimensions_of_bonding": 3, "is_polar": false, "nearest_neighbours_Å": {"Ge–O": 1.72, "Cd–O": 2.27, "Ba–O": 2.44}, "neighbours": {"Ba1": "12 O (6 at 2.89 and 6 at 3.38 Å)", "Ba2": "10 O (1 at 2.44, 6 at 2.94 and 3 at 3.10 Å)", "Cd": "6 O at 2.27 Å [CdO₆ octahedron, angles 84 to 96°]", "Ge": "4 O (1 at 1.72 and 3 at 1.77 Å) [GeO₄ tetrahedron, angles 106 to 113°]", "O1": "1 Ge at 1.72 Å and 4 Ba (1 at 2.44 and 3 at 3.38 Å)", "O2": "1 Ge at 1.77 Å, 1 Cd at 2.27 Å (Ge–O–Cd 163°) and 4 Ba (1 at 2.89, 2 at 2.94 and 1 at 3.10 Å)"}, "shortest_distances_of_other_pairs_Å": {"Ba–Ge": 3.33, "Ba–Cd": 3.58}, "lowest_mixture_of_other_formulas": [{"formula": "Ba2GeO4", "space_group": "P2_1/c", "share_of_atoms": 0.5, "formation_energy_eV_per_atom": -2.717, "structure_is_from": "the Materials Project"}, {"formula": "Ba2CdGe2O7", "space_group": "P-42_1m", "share_of_atoms": 0.429, "formation_energy_eV_per_atom": -2.304, "structure_is_from": "the Materials Project"}, {"formula": "CdO", "space_group": "Fm-3m", "share_of_atoms": 0.071, "formation_energy_eV_per_atom": -1.257, "structure_is_from": "the Materials Project"}], "energy_above_that_mixture_meV_per_atom": 10}, "structure": {"cell": {"a": 5.855, "c": 7.494}, "sites": [["Ba", "1a", 0, 0, 0], ["Ba", "2d", "1/3", "2/3", 0.3413], ["Cd", "1b", 0, 0, 0.5], ["Ge", "2d", "1/3", "2/3", 0.786], ["O", "2d", "1/3", "2/3", 0.0154], ["O", "6i", 0.1728, 0.8272, 0.6936]], "relaxed_in": "r²SCAN", "before_relaxation": {"source": "a calculated one from the Materials Project", "space_group": "P-3m1", "cell": {"a": 5.872, "c": 7.534}, "sites": [["Ba", "1a", 0, 0, 0], ["Ba", "2d", "1/3", "2/3", 0.3424], ["Cd", "1b", 0, 0, 0.5], ["Ge", "2d", "1/3", "2/3", 0.7853], ["O", "2d", "1/3", "2/3", 0.0136], ["O", "6i", 0.1731, 0.8269, 0.6926]]}}, "notes_on_the_results": {"notes": ["Through its 12 O, Ba1 shares faces with 6 Ba and 2 Cd, edges with 6 Ba and 6 Ge, and corners with 6 Ba. Through its 10 O, Ba2 shares faces with 6 Ba, 3 Cd and 1 Ge, edges with 3 Ge, and corners with 9 Ba and 1 Ge. Through its 6 O, Cd shares faces with 8 Ba, and corners with 6 Ge. Through its 4 O, Ge shares a face with 1 Ba, edges with 6 Ba, and corners with 1 Ba and 3 Cd.", "No moments survive from a start with parallel spins.", "The band gap is indirect, from a point near k = (0.34, 0, 0.11) to Γ. The least direct gap lies at Γ. Here k is in the reciprocal axes of the conventional cell."]}, "run_times": {"relaxation_and_ground_state": ["The learned potential PET-MAD, first guess at the structure, which DFT may not use (14 atoms): 15 s on 4 vCPUs (Intel Xeon).", "r²SCAN single point, 2 runs (14 atoms): 10 s (48 k-points, spin-polarised) and 11 s (240 k-points) on 4 vCPUs.", "r²SCAN relaxation (14 atoms, 48 k-points, 5 steps): 7 s on 4 vCPUs (Intel Xeon 6975P-C).", "r²SCAN single point with band energies, 2 runs (14 atoms, 48 k-points): 8 s (bands at 15 k-points) and 19 s (bands at 39 k-points) on 4 vCPUs (Intel Xeon Platinum 8488C).", "Together these used 4.7 vCPU-minutes."]}}